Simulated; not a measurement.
{"formula": "RbNa2PuF6", "space_group": "R3", "property": "orbital make-up of the electronic states", "method": {"name": "r²SCAN+U (U = 1 eV on Pu), with Löwdin's projections of the states", "program": "dft", "known_error": "We haven't tested it with a U on an f shell, and without a U another choice of orbitals often changes a share by 10 to 60% of itself, and typically moves a centre by 0.1 eV, or by 0.3 for an early metal's d and 0.7 for a metal's p."}, "notes": ["The DFT code projects the states on free atoms' orbitals, made orthogonal by Löwdin's method, and our own script averages over energy, so counts and shares are approximate.", "A shell's centre is the mean energy of the middle 80% of its filled states, over all its element's atoms, and its marks are the means around their 10% and 90% points. Its count includes its share of the bonds, so a formally empty shell has one too.", "What a shell has below the lowest energy that is counted, as in the 2s bands of N, O and F, is left out, so its count can be short.", "Energies are from the valence-band top, and states are counted down to −12 eV, or −17 for Rb 4p. A shell may have gaps between its marks, so its centre is a mean and needn't be a level. Weight in a distant band can pull a mark far out, and the centre too.", "The U lowers the filled states of the shell that it acts on and raises the empty ones, so these figures depend on its size.", "In reality the 5f states of Pu are much changed by spin–orbit coupling and by correlation, which are left out, so their figures are only a rough guide.", "The shares of the highest filled and the lowest empty state are means over any states that are degenerate with them. Those within 0.3 eV can differ, since a flatter band nearby can outweigh that state.", "The rest of the states lies in shells that aren't named, such as most elements' outer s, or in no orbital, as between the atoms. Most metals' empty p shells aren't projected on, so their neighbours' counts and shares take in part of that weight.", "The d shell of Pu is wide enough to take in part of the neighbours' states, so its weight in the filled states can be too high.", "These states are calculated without spin–orbit coupling, which would split Rb 4p.", "The remaining notes are on the crystal's structure and ground state.", "With spin–orbit coupling a gap in r²SCAN+U is usually too narrow, so it needn't be nearer the real one than the gap without.", "r²SCAN+U can choose the wrong magnetic order, or give one to a crystal that really has none."], "caution": "The crystal's structure or ground state is in some doubt; see the notes after the results.", "structure": {"cell": {"a": 6.078, "c": 15.576}, "sites": [["Rb", "3a", 0, 0, 0], ["Na", "3a", 0, 0, 0.2265], ["Na", "3a", 0, 0, 0.7369], ["Pu", "3a", 0, 0, 0.524], ["F", "9b", 0.0261, 0.338, 0.8071], ["F", "9b", 0.1202, 0.7542, 0.2949]], "relaxed_in": "r²SCAN+U (U = 1 eV on Pu)", "starting_structure": "a calculated one from the Alexandria database"}, "values": {"filled_shells": {"Rb 4p": {"electrons_per_atom": 6.0, "centre_eV": -10.58, "lower_mark_eV": -10.6, "upper_mark_eV": -10.4}, "Pu 6d": {"electrons_per_atom": 1.0, "centre_eV": -5.43, "lower_mark_eV": -6.0, "upper_mark_eV": -4.8}, "Pu 5f": {"electrons_per_atom": 5.2, "centre_eV": -0.42, "lower_mark_eV": -2.8, "upper_mark_eV": 0.0}, "F 2p": {"electrons_per_atom": 5.7, "centre_eV": -4.81, "lower_mark_eV": -5.6, "upper_mark_eV": -4.2}}, "shares_within_0.3_eV_of_the_valence_band_top_percent": {"Pu 5f": 96, "F 2p": 3, "Pu 6d": 1, "the rest": 1}, "shares_within_0.3_eV_of_the_conduction_band_bottom_percent": {"Pu 5f": 93, "F 2p": 4, "Pu 6d": 1, "the rest": 3}, "shares_of_the_highest_filled_state_percent": {"Pu 5f": 98, "F 2p": 1, "the rest": 1}, "shares_of_the_lowest_empty_state_percent": {"Pu 5f": 83, "F 2p": 4, "Pu 6d": 1, "the rest": 12}, "other_spins_edge_below_the_valence_band_top_eV": 4.03, "other_spins_edge_above_the_conduction_band_bottom_eV": 0.82, "top_and_bottom_have_opposite_spins": false}, "ground_state": {"method": "r²SCAN+U", "program": "dft", "energy_above_hull_meV_per_atom": 69, "magnetic_order": "ferromagnetic", "kind_of_order_is_decided_in_this_method": false}, "notes_on_the_results": {"notes": ["The highest energy at which Rb 4p holds most of the states is −10.46 eV, and the next band begins 4.50 eV above that.", "The remaining notes are on the crystal's structure and ground state.", "The ground state's moments on plutonium are the spins alone, without the orbital moments that spin–orbit coupling brings. The real moments on plutonium, and their order, may be quite different, or they may vanish.", "The magnetic order is undecided, since the lowest states are too close to rank with confidence.", "An order of the f orbitals strains the crystal by up to 0.6% and shifts atoms by up to 0.06 Å, which is averaged out in the structure that is given.", "The electrons with a U may settle in several states, and this is the lowest that a search found in this cell."]}, "run_times": {"this_property": ["r²SCAN+U single point with density of states (10 atoms, 5×5×5 k-mesh, 11×11×11 k-mesh for the density of states, spin-polarised): 3.2 min on 16 vCPUs (Intel Xeon)."]}}